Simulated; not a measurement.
{"formula": "ZnMn2O4", "space_group": "I4_1/amd", "property": "the electronic and static permittivities, Born charges and optical vibrations at Γ", "method": {"name": "the dielectric response, starting from the crystal as relaxed in BLYP", "program": "our DFT code", "run_in": "BLYP", "as_run": ["Our DFT code calculated the response to a field and the vibrations at Γ by perturbation theory in BLYP, for the relaxed crystal, in its magnetic order and averaged over that order's domains."], "by_quantity": ["birefringence: BLYP, of the electrons alone, at long wavelengths; in size", "refractive index: BLYP, of the electrons alone, at long wavelengths"], "in_general": "Perturbation theory gives the electronic permittivity and, except in most magnets, the Born charges. Where it can't take the ground state's functional, another stands in. Harmonic vibrations give the ions' part. Against measurements, r²SCAN's electronic permittivity was typically 5% off (HSE06's 2%), at worst 31% high or 66% low, and the top frequency 3%. Across 120 crystals, r²SCAN's static permittivity was typically 4% off below 20, and 21% above. Our DFT code gives the electrons' response and force constants. A repeat uses VASP. Our own scripts take slopes where runs give only forces or Berry phases, impose symmetry and sum rules, find the modes, and apply Gonze and Lee's formulas.", "caveats": ["In our tests r²SCAN's ε∞ was 7% above measurement in GaAs, but 29% in Cu₂O, whose band edge has d states."]}, "notes": ["Our DFT code calculated the response to a field and the vibrations at Γ by perturbation theory in BLYP, for the relaxed crystal, in its magnetic order and averaged over that order's domains."], "caution": "Some of these results are doubtful; see the notes after them.", "values": {"electronic_permittivity": 6.59, "static_permittivity": 15.2, "refractive_index": 2.568, "birefringence": 0.221, "lowest_optical_vibration_at_Γ_in_cm⁻¹": 116, "highest_vibration_at_Γ_without_the_longitudinal_shift_in_cm⁻¹": 626, "highest_vibration_at_Γ_with_the_longitudinal_shift_in_cm⁻¹": 651}, "structure": {"origin_choice": 2, "cell": {"a": 5.786, "c": 9.606}, "sites": [["Zn", "4a", 0, 0.75, 0.125], ["Mn", "8d", 0, 0, 0.5], ["O", "16h", 0, 0.0269, 0.2525]], "relaxed_in": "BLYP", "starting_structure": "a measured one from the Crystallography Open Database"}, "notes_on_the_results": {"notes": ["Electronic permittivity ε∞, with the ions held: 6.97 in the plane of a and b and 5.85 along c, with a mean of 6.59. Well below the gap and above the vibrations, the mean gives a refractive index of 2.568, and the birefringence is 0.221, with the lower index for a field along c. In BLYP, whose gaps are usually too narrow, the least direct gap is only 1.12 eV, so the index and the figures that follow from it may be too large. In our tests r²SCAN's ε∞ was 7% above measurement in GaAs, but 29% in Cu₂O, whose band edge has d states.", "Born charges in e, as means over directions: Zn +2.47, Mn +3.15 (principal values +2.11, +2.34 and +4.99), O −2.19 (principal values −2.75, −2.25 and −1.58).", "Static permittivity, with the ions free and the cell held: 14.8 in the plane of a and b and 16.0 along c, with a mean of 15.2. Of the 8.58 that the ions add to the mean, 3.26 comes from the vibration at 456 cm⁻¹ (kinetic energy 68% O and 32% Mn), 2.84 from that at 235 cm⁻¹ (73% O, 15% Mn and 12% Zn) and 0.92 from that at 208 cm⁻¹ (53% O, 25% Mn and 22% Zn). The lowest vibration that adds 0.1 or more is at 139 cm⁻¹ (59% Mn and 31% Zn), and adds 0.26. The polar vibrations' mean frequency, weighted by what each adds and taken over inverse squares, is 262 cm⁻¹.", "Optical vibrations at Γ, without the longitudinal shift, run from 116 to 626 cm⁻¹, and number 39. The lowest one's kinetic energy is 85% Mn, and the highest one's 100% O. With the field that a long polar wave brings, the highest frequency in any direction is 651 cm⁻¹, and that vibration's kinetic energy is 70% O and 29% Mn."], "on_the_method": {"caveats": ["In BLYP, whose gaps are usually too narrow, the least direct gap is only 1.12 eV, so the index and the figures that follow from it may be too large."]}}, "run_times": {"this_calculation": ["Our DFT code, BLYP DFPT Γ-point phonons, permittivity and Born charges with their ground state (14 atoms, 128 k-points, 128-point k-mesh for the field's response in a reduced basis, spin-polarised): 11 min on 16 vCPUs (Intel Xeon)."]}}